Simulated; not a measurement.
{"formula": "Ag3CrF8", "space_group": "C222", "property": "magnetic ground state among collinear orders", "method": {"name": "r²SCAN+U (U = 1 eV on Cr)", "program": "dft", "known_error": "On oxides and halides with a U in our tests, it told rightly whether a magnet has a net moment or is an antiferromagnet in 158 of 184, missed measured ordered moments by 0.3 μB on average, and gave an order to 10 of 11 that really have none. Its competing phases and elements may have used one too. Put on one zero, their energies agreed within 0.13 meV per atom in nine of ten, but about one magnetic run in fifty ended in another state."}, "notes": ["The moments are spins alone, and a site's is that within a sphere whose radius is about 0.4 of its atom's shortest bond.", "A label such as Ag1 counts that element's sites, in the structure's order."], "caution": "Some of these results are doubtful; see the notes after them.", "values": {"magnetic_order": "antiferromagnetic", "kind_of_order_is_decided_in_this_method": true, "net_moment_μB_per_formula_unit": 0.0, "site_moments_μB": {"Ag1": [0.46, -0.46], "Ag2": [0.4, -0.4, 0.0], "Cr": [2.22, -2.22], "F1": [0.17, -0.17], "F2": [0.05, -0.05]}, "list_of_orders": [{"order": "spins opposed in all of the Ag1–Cr pairs at 3.29 Å, none of the Ag1–Ag1 pairs at 5.64 Å and none at 6.00 Å", "energy_meV_per_magnetic_atom": -85}, {"order": "the ground state's order (spins opposed in all of the Ag1–Cr pairs at 3.29 Å, all of the Ag1–Ag1 pairs at 5.64 Å and half at 6.00 Å)", "energy_meV_per_magnetic_atom": -78}, {"order": "spins opposed in all of the Ag1–Cr pairs at 3.29 Å, none of the Ag1–Ag1 pairs at 5.64 Å and all at 6.00 Å", "energy_meV_per_magnetic_atom": -70}, {"order": "parallel spins", "energy_meV_per_magnetic_atom": 0}]}, "structure": {"cell": {"a": 5.58, "b": 10.526, "c": 6.645}, "sites": [["Ag", "2a", 0, 0, 0], ["Ag", "4k", 0.25, 0.25, 0.7492], ["Cr", "2d", 0, 0, 0.5], ["F", "4g", 0, 0.1993, 0], ["F", "4h", 0, 0.1822, 0.5], ["F", "8l", 0.229, 0.0086, 0.7058]], "relaxed_in": "r²SCAN+U (U = 1 eV on Cr)", "starting_structure": "a calculated one from the Alexandria database"}, "ground_state": {"method": "r²SCAN+U", "program": "dft", "energy_above_hull_meV_per_atom": 52}, "notes_on_the_results": {"notes": ["By their coarse meshes of k-points, the list's energies can be several meV off.", "Spins are opposed in all of the Ag1–Cr pairs at 3.32 Å. The spins form alternating (112) layers, 2.8 Å apart.", "This is the lowest state found from 16 collinear starts. The list's distances and energies, per magnetic atom, are from rougher runs with fewer k-points, on the structure relaxed from parallel spins. With the two compared states relaxed and with the full k-points, this state lies 103 meV per magnetic atom below parallel spins. The order that is lowest in the list ends 4.0 meV per magnetic atom above this one. The list leaves out further states, from −67 up. The atoms that count as magnetic here are 1/3 of the Ag and all of the Cr.", "In its magnetic order, a distortion strains the crystal by up to 1.2% and shifts atoms by up to 0.09 Å, which is averaged out in the structure that is given.", "The electrons with a U may settle in several states, and this is the lowest that a search found in this cell.", "The crystal comes out as a metal with its U, which suits insulators: a U favours moments, and an order of charges or orbitals that would open a gap can be missed."]}}